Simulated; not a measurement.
{"formula": "La3Bi7", "space_group": "Cmmm", "property": "plasma frequency and Fermi velocity", "method": {"name": "r²SCAN+rVV10", "program": "The DFT code and BoltzTraP2 26.3.1", "known_error": "In our tests on 28 metals, its plasma frequencies missed the measured ones by 13% in the median and were mostly too high, most of all in the magnets Fe and FeSn, at 1.7 and 2.6 times the measured."}, "notes": ["BoltzTraP2 interpolated the bands from 2052 irreducible k-points. The sums over the Fermi surface are at 300 K, without spin–orbit coupling. The plasma frequency is Drude's, unscreened. All electrons are taken to have one mean free path λ, which isn't calculated. Correlations that make electrons heavier are left out."], "structure": {"cell": {"a": 4.841, "b": 27.098, "c": 4.791}, "sites": [["La", "2a", 0, 0, 0], ["La", "4i", 0, 0.1841, 0], ["Bi", "2c", 0.5, 0, 0.5], ["Bi", "4i", 0, 0.4059, 0], ["Bi", "4j", 0, 0.0955, 0.5], ["Bi", "4j", 0, 0.2947, 0.5]], "relaxed_in": "r²SCAN+rVV10", "starting_structure": "a calculated one from the Open Quantum Materials Database"}, "values": {"plasma_frequency_eV": 4.44, "rms_fermi_velocity_1e5_m_per_s": 6.74, "resistivity_times_mean_free_path_1e-16_ohm_m2": 18.6, "lowest_plasma_frequency_eV": 3.59, "highest_plasma_frequency_eV": 5.18, "resistivity_times_mean_free_path_along_best_axis_1e-16_ohm_m2": 14.5, "resistivity_times_mean_free_path_along_worst_axis_1e-16_ohm_m2": 23.8}, "ground_state": {"method": "r²SCAN+rVV10", "program": "dft", "energy_above_hull_meV_per_atom": 54, "magnetic_order": "none"}, "notes_on_the_results": {"notes": ["The plasma frequency is 5.18 eV along a, 4.40 along c and 3.59 along b, with a root mean square of 4.44. On their own k-mesh, these sums have 0.52 states per eV and atom at the Fermi level.", "The resistivity times λ is 14.5 × 10⁻¹⁶ Ω m² along a, 19.7 along c and 23.8 along b, with a harmonic mean of 18.6."]}, "run_times": {"this_property": ["r²SCAN+rVV10 single point with band energies, 10 runs (10 atoms, 128 k-points): from 12 s (bands at 60 k-points) to 56 s (bands at 1,026 k-points) on 16 vCPUs (AMD EPYC), summing to 6.2 min.", "BoltzTraP2, band interpolation and Boltzmann transport, 5 runs (10 atoms, 7 bands): from 5 s (60 irreducible k-points) to 29 s (2,052 irreducible k-points) on 4 vCPUs (AMD EPYC), summing to 54 s.", "Together these used 1.7 vCPU-hours."]}}